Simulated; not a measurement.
{"formula": "Li2AgBr3", "space_group": "Imm2", "property": "band gap", "method": {"name": "HSE06, without phonons or spin–orbit coupling, but for the values that name the coupling", "program": "dft"}, "notes": ["Coordinates of k are in the reciprocal axes of the conventional cell."], "structure": {"cell": {"a": 4.166, "b": 12.564, "c": 5.942}, "sites": [["Li", "4d", 0, 0.3314, 0], ["Ag", "2a", 0, 0, 0.0125], ["Br", "2b", 0, 0.5, 0.2227], ["Br", "4d", 0, 0.1765, 0.2655]], "relaxed_in": "r²SCAN+rVV10", "starting_structure": "a calculated one from the Alexandria database"}, "values": {"band_gap_eV": 4.19, "gap_type": "direct", "valence_top_at": "Γ", "conduction_bottom_at": "Γ", "least_direct_gap_eV": 4.19, "band_gap_with_spin_orbit_eV": 4.15}, "ground_state": {"method": "r²SCAN+rVV10", "program": "dft", "energy_above_hull_meV_per_atom": 35, "band_gap_eV": 3.29, "magnetic_order": "none"}, "notes_on_the_results": {"notes": ["The valence bands are as high at the zone-boundary point k = (0, 1, 0), to within 0.01 eV.", "The gap with spin–orbit coupling is HSE06's, less the 0.04 eV that the coupling takes from the gap in r²SCAN on this structure."], "on_the_method": {"known_error": "In our tests on ten ionic halides to which it gave 4 to 6 eV, HSE06 was 1.1 to 2.6 eV narrower than the measured band gap."}}, "run_times": {"this_property": ["HSE06 single point with band energies (6 atoms, 48 k-points, bands at 1 k-point): 6 s on 16 vCPUs (AMD EPYC).", "r²SCAN single point, 2 runs (6 atoms): 6 s (64 k-points) and 11 s (243 k-points) on 4 vCPUs (AMD EPYC).", "r²SCAN single point with band energies, 2 runs (6 atoms, 64 k-points): 4 s (bands at 8 k-points) and 12 s (bands at 79 k-points) on 4 vCPUs (AMD EPYC).", "r²SCAN+SOC single point with band energies (6 atoms, 64 k-points, with a search for the band edges over many further k-points): 9 s on 16 vCPUs (AMD EPYC).", "Together these used 6.2 vCPU-minutes.", "Of these, the runs added for a study of the band edges with spin–orbit coupling (methods run: r²SCAN, r²SCAN+SOC) used 4.6 vCPU-minutes.", "A calculation may also rest on runs that weren't added for it."]}}